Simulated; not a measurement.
{"formula": "CaNbWO6", "space_group": "Pc", "property": "effective masses", "method": {"name": "r²SCAN+U without spin–orbit coupling or phonons, as the bare bands' conductivity masses, averaged over each edge's carriers at 300 K", "program": "The DFT code and BoltzTraP2 26.3.1"}, "notes": ["A carrier's mass is the harmonic mean over directions.", "The distance to the next band is the least at one k-point, among the states within 0.1 eV of the edge.", "Spin–orbit coupling on its heavy atoms can change the masses markedly.", "The moments are held in their order, which a real crystal may have lost at 300 K. Another order, even of nearly the same energy, can halve or double a heavy mass.", "Values are capped at 50 mₑ. A heavier mass is only rough, and the interpolation's noise can make it far too light.", "These masses can depend strongly on the U, and with the same U two codes differed by a quarter in one of our tests. Real carriers in such a crystal may hop as small polarons, which are left out.", "Coordinates of k are in the reciprocal axes of the conventional cell.", "The remaining notes are on the crystal's structure and ground state.", "The gap in r²SCAN+U may be too narrow, but a U on Mo or W can also open a gap in a crystal that is really a metal.", "The magnetic orders were compared without spin–orbit coupling, which is strong on W, and can change which is lowest.", "r²SCAN+U can choose the wrong magnetic order, or give one to a crystal that really has none.", "A U can give moments to a compound with one d electron that really has none, as it does the metal SrVO₃, and VO₂, whose ions really pair.", "With a U, an order of the d orbitals can distort a crystal far more than it really does."], "caution": "Some of these results are doubtful; see the notes after them.", "structure": {"cell": {"a": 4.866, "b": 4.89, "c": 10.587, "beta": 115.78}, "sites": [["Ca", "2a", 0, 0.248, 0], ["Nb", "2a", 0.3112, 0.2343, 0.3287], ["W", "2a", 0.6708, 0.2702, 0.6697], ["O", "2a", 0.0215, 0.4701, 0.812], ["O", "2a", 0.3228, 0.0798, 0.4997], ["O", "2a", 0.4066, 0.4467, 0.1923], ["O", "2a", 0.5977, 0.0579, 0.8026], ["O", "2a", 0.691, 0.4154, 0.5085], ["O", "2a", 0.9877, 0.0305, 0.1923]], "relaxed_in": "r²SCAN+U (U = 3 eV on W)", "starting_structure": "a calculated one from the Alexandria database"}, "values": {"electron_mass_mₑ": 3.0, "electron_masses_by_direction_mₑ": {"along a": 1.9, "along b": 2.5, "normal to the ab plane": 13}, "electron_density_of_states_mass_mₑ": 5.0, "effective_density_of_conduction_states_at_300_K_per_cm3": 2.8e+20, "conduction_bottom_at": "zone-boundary point k = (0, 0.5, 0)", "distance_to_the_next_conduction_band_of_its_spin_eV": 0.17, "hole_mass_mₑ": 2.0, "hole_masses_by_direction_mₑ": {"along b": 1.2, "along a": 1.6, "normal to the ab plane": "over 50"}, "hole_density_of_states_mass_mₑ": 3.6, "effective_density_of_valence_states_at_300_K_per_cm3": 1.7e+20, "valence_top_at": "zone-boundary point k = (0.5, 0.5, 0)", "distance_to_the_next_valence_band_of_its_spin_eV": 2.29}, "ground_state": {"method": "r²SCAN+U", "program": "dft", "energy_above_hull_meV_per_atom": 100, "magnetic_order": "antiferromagnetic"}, "notes_on_the_results": {"notes": ["Holes, whose edge lies at the zone-boundary point k = (0.5, 0.5, 0): 1.21 mₑ along b, 1.57 along a and 420 normal to the ab plane, with a harmonic mean of 2.05. Their density-of-states mass, with all bands and valleys, is 3.56 mₑ. At the edge's own wavevector, the next band of its spin lies 2.49 eV lower. Among the states within 0.1 eV of the edge, that vertical distance falls to about 2.29 eV.", "HSE06 puts the conduction bottom at zone-boundary point k = (0.5, 0, −0.5), so the electrons' masses may differ from these.", "The remaining notes are on the crystal's structure and ground state.", "The crystal's relaxation began in space group P4_2nm with 18 atoms in the primitive cell, and didn't keep that symmetry.", "Against the structure on which the magnetic orders were first compared, the lowest one's relaxation strains the crystal by up to 1.6% and shifts atoms by up to 0.12 Å."], "on_the_method": {"known_error": "We have no test on magnets or on bands as narrow as its electrons', whose masses depend strongly on the functional and the U, and whose real carriers often hop as small polarons."}}, "run_times": {"this_property": ["r²SCAN+U single point with band energies, 5 runs (18 atoms, 160 k-points, spin-polarised): from 47 s (bands at 110 k-points) to 1.8 min (bands at 320 k-points) on 16 vCPUs (AMD EPYC), summing to 6.8 min.", "BoltzTraP2, band interpolation and Boltzmann transport (18 atoms, 8 bands, 644 irreducible k-points): 10 s on 4 vCPUs (AMD EPYC).", "Together these used 1.8 vCPU-hours."]}}